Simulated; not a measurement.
{"formula": "Ag3NbF8", "space_group": "C222", "property": "relaxed structure and formation energy", "method": {"name": "r²SCAN+rVV10", "program": "dft", "known_error": "On layered crystals in our tests, it missed measured formation enthalpies by 0.08 eV per atom and volumes by 1.9% on average; but in 131 F-rich crystals, r²SCAN+rVV10, mostly without a U, made every volume smaller than the measured one, by 6% on average. Its competing phases and elements may have used any of our builds. Put on one zero, their energies agreed within 0.13 meV per atom in nine of ten, but about one magnetic run in fifty ended in another state."}, "notes": ["DFT took every step of the relaxation. No distortion of lower symmetry was looked for, except any that an order of spins or orbitals brings, so the crystal may be unstable against one.", "The hull is built from a list of measured and predicted phases of these elements, in the same method. Most of those were relaxed by a learned potential and then loosely by DFT, which in a few left the potential's cell as it was.", "In our tests the cohesive energies of 22 transition metals missed by 0.4 eV per atom on average, and a compound carries its elements' errors in proportion.", "A label such as Ag1 counts that element's sites, in the structure's order.", "The formation energy is relative to fcc Ag, bcc Nb and F₂ molecules.", "Our list of phases has no other structure of this formula, so none was compared.", "r²SCAN+rVV10 puts Cu's and Ag's filled d levels too high, so such a compound's gap is typically 1 to 2 eV too narrow, and can close."], "caution": "Some of these results are doubtful; see the notes after them.", "structure": {"cell": {"a": 5.571, "b": 10.336, "c": 7.751}, "sites": [["Ag", "2a", 0, 0, 0], ["Ag", "4k", 0.25, 0.25, 0.7786], ["Nb", "2d", 0, 0, 0.5], ["F", "4g", 0, 0.2019, 0], ["F", "4h", 0, 0.1861, 0.5], ["F", "8l", 0.2392, 0.0131, 0.6741]], "relaxed_in": "r²SCAN+rVV10", "before_relaxation": {"source": "a calculated one from the Alexandria database", "space_group": "C222", "cell": {"a": 5.897, "b": 11.053, "c": 7.845}, "sites": [["Ag", "2a", 0, 0, 0], ["Ag", "4k", 0.25, 0.25, 0.7873], ["Nb", "2d", 0, 0, 0.5], ["F", "4g", 0, 0.1931, 0], ["F", "4h", 0, 0.1774, 0.5], ["F", "8l", 0.2298, 0.019, 0.6747]]}}, "values": {"formation_energy_eV_per_atom": -2.158, "energy_above_hull_meV_per_atom": 144, "cohesive_energy_eV_per_atom": 4.11, "band_gap_eV": 1.74, "gap_is_direct": false, "least_direct_gap_eV": 1.79, "density_g_per_cm3": 4.23, "volume_Å3_per_atom": 18.6, "magnetic_order": "none", "dimensions_of_bonding": 3, "is_polar": false, "nearest_neighbours_Å": {"Nb–F": 1.9, "Ag–F": 2.09}, "neighbours": {"Ag1": "6 F (2 at 2.09 and 4 at 2.86 Å, the nearest two 180° apart)", "Ag2": "6 F (2 at 2.27, 2 at 2.58 and 2 at 2.65 Å, the nearest two 82° apart)", "Nb": "6 F (4 at 1.90 and 2 at 1.92 Å) [NbF₆ octahedron, angles 86 to 94°]", "F1": "3 Ag (1 at 2.09 and 2 at 2.27 Å)", "F2": "1 Nb at 1.92 Å and 2 Ag at 2.65 Å", "F3": "1 Nb at 1.90 Å and 2 Ag at 2.58 and 2.86 Å"}, "shortest_distances_of_other_pairs_Å": {"Ag–Ag": 3.4, "Ag–Nb": 3.64}, "lowest_mixture_of_other_formulas": [{"formula": "AgNbF6", "space_group": "P4_2/mcm", "share_of_atoms": 0.667, "formation_energy_eV_per_atom": -2.869, "structure_is_from": "the Materials Project"}, {"formula": "AgF", "space_group": "P6_3/mmc", "share_of_atoms": 0.333, "formation_energy_eV_per_atom": -1.169, "structure_is_from": "our own calculations"}], "energy_above_that_mixture_meV_per_atom": 144, "lower_form_from_a_second_start": {"space_group": "C222", "cell": {"a": 5.734, "b": 7.566, "c": 9.13}, "sites": [["Ag", "2a", 0, 0, 0], ["Ag", "4k", 0.25, 0.25, 0.8048], ["Nb", "2d", 0, 0, 0.5], ["F", "4g", 0, 0.2784, 0], ["F", "4h", 0, 0.2493, 0.5], ["F", "8l", 0.2293, -0.0015, 0.6528]]}}, "notes_on_the_results": {"notes": ["Through its 6 F, Ag1 shares edges with 4 Ag and 2 Nb. Through its 6 F, Ag2 shares edges with 2 Ag and 2 Nb, and corners with 4 Ag (Ag–F–Ag 151 to 155°). Through its 6 F, Nb shares edges with 6 Ag.", "Started from a learned potential's guess instead, DFT relaxes the crystal into another form, with space group C222 and 16.50 Å³ per atom, which is 9 meV per atom lower, and which the energy above the hull doesn't count.", "Neighbours in that form: Ag1 has 2 F at 2.11 Å (180° apart) and 4 Ag at 2.97 Å. Ag2 has 4 F (2 at 2.30 and 2 at 2.36 Å) and 2 Ag at 2.97 Å [AgF₄, with angles of 78, 108, 114 and 120°]. Nb has 6 F (2 at 1.89 and 4 at 1.92 Å) [NbF₆ octahedron, angles 87 to 93°]. F1 has 3 Ag (1 at 2.11 and 2 at 2.30 Å). F2 has 1 Nb at 1.89 Å. F3 has 1 Nb at 1.92 Å and 1 Ag at 2.36 Å (Nb–F–Ag 117°). The shortest Ag–Nb distance is 3.66 Å.", "The other values and the later notes are of the crystal, and not of that form.", "The AgF in the mixture lies 30 meV per atom below a measured form, which is in space group Fm-3m (COD 9008598).", "No moments survive from a start with parallel spins.", "The band gap is indirect, from the zone-boundary point k = (0, 1, 0) to the zone-boundary point k = (0, 1, 0.5). The least direct gap lies at the zone-boundary point k = (0, 1, 0). Here k is in the reciprocal axes of the conventional cell."]}, "run_times": {"relaxation_and_ground_state": ["The learned potential PET-MAD, first guess at the structure, which DFT may not use (12 atoms): 14 s on 4 vCPUs (AMD EPYC).", "r²SCAN+rVV10 single point, 3 runs (12 atoms): from 18 s (45 k-points, spin-polarised) to 23 s (196 k-points) on 4 vCPUs (AMD EPYC), summing to 60 s.", "r²SCAN+rVV10 relaxation, 5 runs (12 atoms): from 14 s (32 k-points, 3 steps) to 41 s (48 k-points, 12 steps) on 4 vCPUs (AMD EPYC), summing to 2.1 min.", "r²SCAN+rVV10 relaxation (12 atoms, 180 k-points, 2 steps): 12 s on 16 vCPUs (AMD EPYC).", "r²SCAN+rVV10 single point with band energies (12 atoms, 48 k-points, bands at 64 k-points): 10 s on 16 vCPUs (AMD EPYC).", "r²SCAN+rVV10 single point with band energies (12 atoms, 48 k-points, bands at 8 k-points): 11 s on 4 vCPUs (AMD EPYC).", "Together these used 20 vCPU-minutes."]}}